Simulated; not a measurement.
{"formula": "YRuAsO", "space_group": "P4/nmm", "property": "band gap", "method": {"name": "HSE06, without phonons or spin–orbit coupling", "program": "dft", "known_error": "In our tests HSE06 closed several narrow gaps, of up to 0.3 eV, and an optical one of 0.75 eV. A zero can also be false where the real crystal has a lower symmetry."}, "notes": ["The calculation keeps the crystal's symmetry, so it could miss a gap that needs orbitals or charges to order, or atoms to pair."], "values": {"band_gap_eV": 0.0}, "structure": {"origin_choice": 2, "cell": {"a": 4.022, "c": 8.077}, "sites": [["Y", "2c", 0.25, 0.25, 0.3713], ["Ru", "2a", 0.75, 0.25, 0], ["As", "2c", 0.25, 0.25, 0.8352], ["O", "2b", 0.75, 0.25, 0.5]], "relaxed_in": "r²SCAN", "starting_structure": "a calculated one, made by putting other elements into a structure from the Materials Project or the Crystallography Open Database and relaxing it with the learned potential PET-OMat"}, "ground_state": {"method": "r²SCAN", "program": "dft", "energy_above_hull_meV_per_atom": 0, "band_gap_eV": 0.0, "magnetic_order": "none"}, "run_times": {"this_property": ["HSE06 single point with band energies (8 atoms, 128 k-points, bands at 1 k-point): 24 s on 16 vCPUs (Intel Xeon 6975P-C).", "HSE06 single point (8 atoms, 128 k-points): 24 s on 16 vCPUs (Intel Xeon).", "Together these used 13 vCPU-minutes."]}}